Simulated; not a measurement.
{"material": "amorphous SiO₂/largely crystalline HfO₂ with an oxide layer of Ra", "family": "dipole layers between amorphous silica and largely crystalline hafnia", "design": {"dopant": "Ra", "codopant": null, "share": 50}, "added_cations_1e14_per_cm2": {"Ra": 7.26}, "method": "Learned potentials made this structure. NEP89 quenched the two films, and PET-MAD relaxed them, and then, with every mass set to 25 u, melted the middle of the stack at 5000 K, held it at 3200 K for 4.5 ps, cooled it to 1400 K in 9 ps and then to 100 K, and relaxed it. r²SCAN at 500 eV (PAW, Γ point, dipole correction) then relaxed it for up to 12 steps, towards 0.12 eV/Å. Atoms tagged 0 stayed where the potentials put them, and those tagged 2 moved as one body. The undoped stacks' and crystalline oxides' values were calculated beforehand in the DFT code, with the same PAW files. A threshold shift is the vacuum step of a blank, which is the same stack with a layer of HfO₂, less this stack's.", "check_against_measurements": "This method missed its check: for six elements, differences between mean shifts were 0.32 V off, where 0.25 was allowed and predicting no change gives 0.44. That supports a large change's direction, and not its size. The other quantities are unchecked. No measured shift was compared for Ra.", "limits": "There is no silicon channel, gate metal or fixed charge, and the layer was put at the interface by hand. The potentials have no explicit long-range electrostatics. PET-MAD's energies favour large dipoles more than r²SCAN's do, so it probably exaggerates differences between layers. The slab's free faces can set its gap. The melt's height is fixed by an assumed volume for each oxide, which the added thickness mostly repeats.", "note": "This is one small glass. Its step scatters from glass to glass by 0.6 to 1.2 V, depending on the layer, so only the mean of many is a prediction. A state's shares are as the DFT code divides it among the atoms, and another division would give other shares.", "zero_of_the_shifts": "The blank only adds HfO₂ to HfO₂, which should shift nothing, yet its vacuum step lies 0.26 ± 0.05 V from that of the stack with no layer, for an unknown cause. So the zero of these shifts is unsure by about that much, and those from the blank were mostly more negative than the measured ones.", "threshold_shift_of_all_cells_V": {"mean": -1.057, "standard_error": 0.083, "cells": 127, "mean_from_the_stack_with_no_layer": -0.793}, "r2SCAN": {"vacuum_step_hafnia_less_silica_eV": 2.841, "slab_gap_eV": 0.719, "highest_filled_state_shares": {"O": 0.95, "Si": 0.0, "Hf": 0.03, "Ra": 0.03}, "lowest_empty_state_shares": {"O": 0.56, "Si": 0.44, "Hf": 0.0, "Ra": 0.0}, "threshold_shift_V": -4.23, "largest_force_left_eV_per_angstrom": 0.11, "dopants": {"Ra": {"effective_coordination_number": 5.6, "oxygen_bond_angstrom": 2.777, "share_of_its_oxygens_on_Si": 0.26, "share_of_its_oxygens_on_Hf": 0.77}}, "Si_O_Si_bridges": 44, "oxygens_on_one_Si": 6, "O_O_bonds": 0}, "structure_from_the_learned_potentials": {"cell_angstrom": [10.5, 10.5, 30.0], "elements": "O O O Si O O Si Si O O O O O O Si O O Si Si O O O Si O O Si Si Si Si O O O Si Si O O O O O O O O O Si O Si O O O O O O Si Si Si O Si O Si O Si O O Si O Si Si O O O O O O O Hf O O O Hf O O O Hf O O O O Hf Hf Hf O Hf Hf Hf O Hf Hf O Hf O Hf Hf O O O Hf Hf O O O O O Hf O O O Hf O O O Hf Hf O Hf O Hf Hf O O O O O O O O O Hf O O O O O O O O O Ra Ra O Ra Ra O O Ra O O O Ra Ra Ra", "tags": "0010101110110011100001100000111101010111100011001100110001111111000011002121222112111212221121211121112122122111121222122221211111122211222212121111111111111111", "positions_angstrom": [[1.993, 1.491, 8.803], [4.124, 2.274, 7.406], [3.962, 8.598, 10.142], [9.264, 4.665, 5.882], [8.419, 7.747, 10.763], [5.684, 2.677, 5.375], [7.06, 7.675, 9.968], [7.774, 5.015, 13.475], [9.226, 4.377, 14.054], [8.797, 4.752, 7.436], [4.234, 5.792, 8.614], [1.426, 5.654, 9.267], [2.145, 7.383, 7.866], [10.11, 0.345, 8.558], [5.764, 5.816, 9.063], [4.222, 7.73, 12.758], [5.771, 6.695, 10.607], [0.971, 0.713, 7.796], [4.201, 2.12, 5.8], [4.209, 0.537, 5.438], [8.827, 8.846, 5.891], [3.292, 6.066, 10.98], [8.557, 0.451, 8.893], [0.707, 1.694, 6.513], [6.186, 9.282, 5.871], [2.077, 8.446, 6.634], [9.853, 7.606, 6.201], [4.667, 9.713, 6.259], [6.769, 2.301, 13.533], [5.146, 0.582, 10.271], [7.85, 4.747, 11.85], [6.927, 6.848, 8.55], [0.854, 7.152, 8.831], [9.169, 4.271, 11.033], [7.365, 2.613, 7.505], [6.47, 4.394, 9.036], [4.688, 10.034, 7.848], [8.4, 1.968, 13.528], [10.28, 7.438, 12.753], [0.487, 7.949, 10.187], [6.418, 9.083, 9.69], [10.065, 7.369, 7.828], [2.804, 2.816, 5.227], [7.881, 3.848, 8.423], [3.241, 3.68, 9.678], [6.5, 0.669, 11.259], [1.689, 9.894, 7.238], [1.978, 3.761, 7.504], [10.055, 3.231, 11.876], [9.953, 5.652, 10.78], [3.549, 8.567, 5.958], [7.71, 10.076, 7.895], [4.936, 9.716, 9.423], [2.959, 5.289, 9.579], [2.926, 2.761, 8.373], [8.186, 3.61, 5.209], [1.425, 3.113, 6.119], [7.906, 0.844, 10.247], [9.74, 2.88, 13.454], [6.725, 10.012, 12.286], [9.934, 7.223, 11.242], [6.656, 3.899, 13.946], [6.311, 2.121, 11.969], [4.225, 7.385, 11.256], [9.304, 6.249, 5.465], [7.235, 2.443, 5.883], [7.643, 9.903, 6.284], [7.726, 0.898, 5.593], [8.808, 3.461, 9.668], [7.474, 6.427, 14.052], [0.268, 4.088, 5.548], [0.856, 7.983, 5.65], [8.31, 4.842, 24.739], [9.525, 8.069, 21.235], [1.766, 3.089, 24.363], [9.289, 2.709, 18.749], [8.307, 1.342, 24.734], [0.294, 10.09, 22.977], [9.68, 8.339, 23.264], [4.298, 1.247, 21.086], [3.893, 3.485, 18.75], [0.292, 3.091, 22.976], [0.454, 6.822, 20.545], [1.952, 10.434, 15.203], [9.71, 5.09, 21.138], [3.017, 10.097, 22.78], [5.955, 6.085, 20.553], [1.766, 10.09, 24.365], [1.766, 6.588, 24.359], [7.017, 6.589, 24.367], [9.47, 10.175, 18.942], [3.018, 2.805, 20.598], [4.432, 8.342, 23.261], [3.174, 9.936, 20.595], [3.06, 8.342, 24.731], [0.816, 1.364, 15.952], [7.88, 6.715, 20.599], [6.967, 9.889, 17.503], [7.013, 3.089, 24.363], [1.081, 3.318, 16.696], [8.625, 3.372, 20.502], [2.212, 4.354, 17.953], [0.617, 1.341, 24.791], [9.664, 7.012, 19.019], [3.06, 4.839, 24.729], [9.68, 1.34, 23.264], [0.188, 1.283, 19.344], [5.869, 8.344, 24.791], [5.542, 3.089, 22.973], [0.605, 2.493, 14.11], [9.507, 0.708, 15.863], [6.319, 4.327, 17.373], [8.613, 8.66, 17.973], [3.019, 6.591, 22.775], [4.48, 6.684, 18.55], [5.545, 6.592, 22.977], [4.428, 1.339, 23.263], [0.619, 4.843, 24.789], [1.986, 8.193, 20.406], [8.268, 10.09, 22.78], [7.015, 10.09, 24.363], [9.678, 4.84, 23.264], [8.31, 8.34, 24.737], [5.804, 4.475, 19.267], [0.619, 8.337, 24.79], [3.778, 6.635, 20.402], [5.53, 8.45, 17.881], [7.207, 8.266, 19.568], [4.534, 8.443, 16.179], [1.368, 3.197, 19.528], [6.705, 2.885, 20.096], [8.267, 6.59, 22.781], [0.295, 6.589, 22.969], [5.868, 4.84, 24.788], [9.485, 1.582, 21.102], [1.933, 5.821, 19.441], [4.431, 4.84, 23.259], [5.866, 1.339, 24.79], [3.013, 3.086, 22.776], [3.059, 1.342, 24.739], [3.994, 4.657, 21.045], [8.264, 3.094, 22.779], [4.468, 8.383, 21.201], [5.546, 10.091, 22.971], [7.878, 5.05, 19.414], [9.768, 8.051, 16.452], [5.202, 5.872, 15.69], [1.439, 5.51, 14.08], [1.816, 0.934, 20.552], [1.845, 8.622, 17.191], [9.026, 5.322, 17.086], [6.0, 1.46, 14.614], [4.162, 9.667, 18.876], [4.213, 10.037, 14.153], [2.458, 5.681, 16.413], [7.094, 7.268, 17.124], [1.278, 0.692, 17.786], [8.616, 9.034, 14.289], [7.405, 1.806, 16.907], [7.021, 0.17, 20.587]]}, "structure_after_r2SCAN": {"cell_angstrom": [10.5, 10.5, 30.0], "elements": "O O O Si O O Si Si O O O O O O Si O O Si Si O O O Si O O Si Si Si Si O O O Si Si O O O O O O O O O Si O Si O O O O O O Si Si Si O Si O Si O Si O O Si O Si Si O O O O O O O Hf O O O Hf O O O Hf O O O O Hf Hf Hf O Hf Hf Hf O Hf Hf O Hf O Hf Hf O O O Hf Hf O O O O O Hf O O O Hf O O O Hf Hf O Hf O Hf Hf O O O O O O O O O Hf O O O O O O O O O Ra Ra O Ra Ra O O Ra O O O Ra Ra Ra", "tags": "0010101110110011100001100000111101010111100011001100110001111111000011002121222112111212221121211121112122122111121222122221211111122211222212121111111111111111", "positions_angstrom": [[1.993, 1.491, 8.803], [4.124, 2.274, 7.406], [3.954, 8.623, 10.181], [9.264, 4.665, 5.882], [8.495, 8.1, 10.665], [5.684, 2.677, 5.375], [7.088, 7.766, 10.037], [7.823, 5.037, 13.528], [9.302, 4.458, 14.057], [8.797, 4.752, 7.436], [4.31, 5.854, 8.67], [1.487, 5.676, 9.285], [2.145, 7.383, 7.866], [10.11, 0.345, 8.558], [5.83, 5.849, 9.18], [4.189, 7.804, 12.839], [5.821, 6.769, 10.693], [0.971, 0.713, 7.796], [4.201, 2.12, 5.8], [4.209, 0.537, 5.438], [8.827, 8.846, 5.891], [3.364, 6.085, 11.014], [8.587, 0.261, 9.007], [0.707, 1.694, 6.513], [6.186, 9.282, 5.871], [2.077, 8.446, 6.634], [9.853, 7.606, 6.201], [4.667, 9.713, 6.259], [7.064, 2.25, 13.52], [5.146, 0.635, 10.208], [7.91, 4.868, 11.862], [7.038, 6.822, 8.672], [0.854, 7.152, 8.831], [9.204, 4.462, 10.98], [7.365, 2.613, 7.505], [6.462, 4.398, 9.01], [4.688, 10.034, 7.848], [8.68, 2.073, 13.164], [10.247, 7.479, 12.689], [0.546, 8.048, 10.126], [6.371, 9.073, 9.551], [10.065, 7.369, 7.828], [2.804, 2.816, 5.227], [7.881, 3.848, 8.423], [3.28, 3.705, 9.641], [6.443, 0.637, 11.281], [1.689, 9.894, 7.238], [1.978, 3.761, 7.504], [10.286, 3.619, 11.8], [9.751, 5.894, 10.454], [3.549, 8.567, 5.958], [7.71, 10.076, 7.895], [4.91, 9.731, 9.444], [3.025, 5.328, 9.625], [2.926, 2.761, 8.373], [8.186, 3.61, 5.209], [1.425, 3.113, 6.119], [7.906, 0.801, 10.276], [9.947, 3.079, 13.348], [6.572, 9.848, 12.143], [9.928, 7.37, 11.182], [6.793, 3.817, 13.954], [6.353, 2.058, 12.026], [4.223, 7.443, 11.346], [9.304, 6.249, 5.465], [7.235, 2.443, 5.883], [7.643, 9.903, 6.284], [7.726, 0.898, 5.593], [8.806, 3.522, 9.681], [7.466, 6.428, 14.117], [0.268, 4.088, 5.548], [0.856, 7.983, 5.65], [8.275, 5.137, 24.913], [9.517, 8.352, 21.395], [1.731, 3.384, 24.537], [9.342, 3.059, 18.869], [8.272, 1.638, 24.908], [0.259, 10.386, 23.151], [9.646, 8.635, 23.438], [4.282, 1.543, 21.26], [3.896, 3.792, 18.931], [0.257, 3.387, 23.15], [0.444, 7.125, 20.691], [2.013, 10.782, 15.265], [9.672, 5.392, 21.3], [2.982, 10.392, 22.954], [5.977, 6.316, 20.787], [1.731, 10.385, 24.539], [1.732, 6.884, 24.532], [6.982, 6.885, 24.54], [9.467, 10.506, 19.02], [3.015, 3.091, 20.78], [4.397, 8.637, 23.435], [3.174, 10.214, 20.762], [3.026, 8.637, 24.905], [0.889, 1.708, 15.997], [7.882, 6.96, 20.78], [6.999, 10.129, 17.686], [6.978, 3.384, 24.537], [1.22, 3.727, 16.648], [8.611, 3.657, 20.619], [2.244, 4.665, 18.15], [0.582, 1.636, 24.965], [9.707, 7.28, 19.147], [3.026, 5.134, 24.903], [9.645, 1.635, 23.438], [0.177, 1.582, 19.476], [5.834, 8.639, 24.965], [5.507, 3.384, 23.147], [0.832, 2.772, 14.013], [9.538, 1.24, 15.737], [6.31, 4.571, 17.48], [8.65, 8.912, 18.157], [2.984, 6.887, 22.949], [4.576, 6.904, 18.768], [5.51, 6.887, 23.151], [4.393, 1.634, 23.437], [0.584, 5.138, 24.963], [1.97, 8.515, 20.538], [8.233, 10.386, 22.954], [6.98, 10.385, 24.537], [9.643, 5.136, 23.438], [8.276, 8.635, 24.911], [5.822, 4.786, 19.373], [0.584, 8.633, 24.964], [3.792, 6.91, 20.589], [5.578, 8.706, 18.052], [7.211, 8.484, 19.722], [4.56, 8.717, 16.366], [1.384, 3.486, 19.666], [6.717, 3.149, 20.16], [8.232, 6.885, 22.955], [0.26, 6.885, 23.143], [5.833, 5.135, 24.962], [9.47, 1.889, 21.236], [1.968, 6.116, 19.64], [4.396, 5.135, 23.433], [5.831, 1.635, 24.964], [2.978, 3.381, 22.95], [3.024, 1.637, 24.913], [3.965, 4.944, 21.24], [8.229, 3.389, 22.953], [4.461, 8.671, 21.381], [5.512, 10.386, 23.144], [7.866, 5.351, 19.54], [9.771, 8.424, 16.587], [5.226, 6.199, 15.785], [1.427, 5.509, 14.581], [1.816, 1.207, 20.653], [1.934, 8.913, 17.41], [8.889, 5.584, 17.176], [6.531, 1.236, 14.594], [4.184, 9.932, 19.059], [4.278, 10.191, 14.288], [2.558, 6.06, 16.718], [7.106, 7.546, 17.232], [1.214, 1.078, 17.847], [8.648, 9.419, 14.503], [7.431, 2.053, 17.144], [6.939, 0.426, 20.734]]}, "run_times": ["melt and quench of 2 cells with the learned potential PET-MAD, 64 runs (160 atoms): 1,939 to 7,159 s each on 4 vCPUs (AMD EPYC, Intel Xeon).", "r²SCAN relaxation, 127 runs (160 atoms): 325 to 2,593 s each on 16 vCPUs (AMD EPYC, Intel Xeon).", "HSE06 single point, 4 runs (160 atoms): 514 to 801 s each on 16 vCPUs (AMD EPYC, Intel Xeon)."]}